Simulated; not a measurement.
{"series": "Ions by the loss of NH2 from GaFₙ(NH2), in the gas", "what_changes": "the number of F ligands, n", "about": "These values are gathered from the members' own records, and the series may have further members that aren't given here. A pair of members is compared in the methods that have both. The methods disagree on it if two put it in opposite orders, each by more than any stated margin, and it's otherwise too close to tell if one is within that margin. Signs are counted likewise. A percentage is null where the mean size is within the margin. Agreement between methods doesn't show that they're right.", "quantities": [{"quantity": "the threshold at 0 K of dissociative attachment, with the electron on what is lost, in eV", "methods_and_checks": ["A threshold is the least energy that an electron has to bring for the parts at rest, with no barrier or resonance calculated, and a negative one means that the step gives out energy. Single points in PySCF, in a triple-zeta basis with diffuse functions (quadruple zeta for CCSD(T)), on ωB97X-D3(BJ) structures, with a shared spin–orbit shift and, unless the value is vertical, zero-point energy. A member may never have been made. Each ion has the lowest form that any start reached. Other isomers weren't searched for, and may lie lower. Thresholds of attachment aren't checked against measurements."], "members": [{"member": "e⁻ + Ga(NH2) → Ga + NH2⁻", "ωB97M-V": 2.99, "PBE0-D3(BJ)": 3.04, "r²SCAN-D4": 3.04, "B2GP-PLYP-D3(BJ)": 3.04, "CCSD(T)": 2.97}, {"member": "e⁻ + GaF(NH2) → GaF + NH2⁻", "ωB97M-V": 0.45, "PBE0-D3(BJ)": 0.68, "r²SCAN-D4": 0.73, "B2GP-PLYP-D3(BJ)": 0.57, "CCSD(T)": 0.47}, {"member": "e⁻ + GaF2(NH2) → GaF2 + NH2⁻", "ωB97M-V": 3.02, "PBE0-D3(BJ)": 3.04, "r²SCAN-D4": 2.94, "B2GP-PLYP-D3(BJ)": 3.07, "CCSD(T)": 3.09}], "agreement": {"margin": 0.05, "all methods": {"on_each_member's_sign": {"agree": 3, "disagree": 0}, "on_each_pair's_order": {"agree": 2, "disagree": 1}}, "PBE0-D3(BJ) against ωB97M-V": {"on_each_member's_sign": {"agree": 3, "disagree": 0}, "on_each_pair's_order": {"agree": 2, "disagree": 0, "too_close_to_tell": 1}, "mean_difference": 0.1, "mean_absolute_difference_as_percent_of_the_mean_size": 4.6, "mean_absolute_difference_in_changes_between_members_as_percent_of_their_mean_size": 8.2}, "r²SCAN-D4 against ωB97M-V": {"on_each_member's_sign": {"agree": 3, "disagree": 0}, "on_each_pair's_order": {"agree": 2, "disagree": 0, "too_close_to_tell": 1}, "mean_difference": 0.0833, "mean_absolute_difference_as_percent_of_the_mean_size": 6.3, "mean_absolute_difference_in_changes_between_members_as_percent_of_their_mean_size": 14.0}, "B2GP-PLYP-D3(BJ) against ωB97M-V": {"on_each_member's_sign": {"agree": 3, "disagree": 0}, "on_each_pair's_order": {"agree": 2, "disagree": 0, "too_close_to_tell": 1}, "mean_difference": 0.0733, "mean_absolute_difference_as_percent_of_the_mean_size": 3.4, "mean_absolute_difference_in_changes_between_members_as_percent_of_their_mean_size": 2.7}, "CCSD(T) against ωB97M-V": {"on_each_member's_sign": {"agree": 3, "disagree": 0}, "on_each_pair's_order": {"agree": 2, "disagree": 0, "too_close_to_tell": 1}, "mean_difference": 0.0233, "mean_absolute_difference_as_percent_of_the_mean_size": 1.7, "mean_absolute_difference_in_changes_between_members_as_percent_of_their_mean_size": 3.5}}}, {"quantity": "the threshold at 0 K of dissociative ionisation, in eV", "methods_and_checks": ["A threshold is the least energy that an electron has to bring for the parts at rest, with no barrier or resonance calculated, and a negative one means that the step gives out energy. Single points in PySCF, in a triple-zeta basis with diffuse functions (quadruple zeta for CCSD(T)), on ωB97X-D3(BJ) structures, with a shared spin–orbit shift and, unless the value is vertical, zero-point energy. A member may never have been made. Each ion has the lowest form that any start reached. Other isomers weren't searched for, and may lie lower. The check that follows covers only the members that are marked as within it. On 16 measured thresholds of dissociative ionisation (of halomethanes, three hydrides and three carbonyls), ωB97M-V is off by a mean of 0.25 eV (2.1%), which passes the limit of 3% that was set beforehand, as do its trends."], "members": [{"member": "e⁻ + Ga(NH2) → Ga⁺ + NH2 + 2 e⁻", "ωB97M-V": 9.58, "PBE0-D3(BJ)": 9.61, "r²SCAN-D4": 9.73, "B2GP-PLYP-D3(BJ)": 9.63, "CCSD(T)": 9.67}, {"member": "e⁻ + GaF(NH2) → GaF⁺ + NH2 + 2 e⁻", "ωB97M-V": 11.75, "PBE0-D3(BJ)": 11.7, "r²SCAN-D4": 11.74, "B2GP-PLYP-D3(BJ)": 11.73, "CCSD(T)": 11.81}, {"member": "e⁻ + GaF2(NH2) → GaF2⁺ + NH2 + 2 e⁻", "ωB97M-V": 12.95, "PBE0-D3(BJ)": 12.88, "r²SCAN-D4": 12.86, "B2GP-PLYP-D3(BJ)": 12.95, "CCSD(T)": 13.05}], "agreement": {"margin": 0.05, "all methods": {"on_each_member's_sign": {"agree": 3, "disagree": 0}, "on_each_pair's_order": {"agree": 3, "disagree": 0}}, "PBE0-D3(BJ) against ωB97M-V": {"on_each_member's_sign": {"agree": 3, "disagree": 0}, "on_each_pair's_order": {"agree": 3, "disagree": 0}, "mean_difference": -0.03, "mean_absolute_difference_as_percent_of_the_mean_size": 0.4, "mean_absolute_difference_in_changes_between_members_as_percent_of_their_mean_size": 3.0}, "r²SCAN-D4 against ωB97M-V": {"on_each_member's_sign": {"agree": 3, "disagree": 0}, "on_each_pair's_order": {"agree": 3, "disagree": 0}, "mean_difference": 0.0167, "mean_absolute_difference_as_percent_of_the_mean_size": 0.7, "mean_absolute_difference_in_changes_between_members_as_percent_of_their_mean_size": 7.1}, "B2GP-PLYP-D3(BJ) against ωB97M-V": {"on_each_member's_sign": {"agree": 3, "disagree": 0}, "on_each_pair's_order": {"agree": 3, "disagree": 0}, "mean_difference": 0.01, "mean_absolute_difference_as_percent_of_the_mean_size": 0.2, "mean_absolute_difference_in_changes_between_members_as_percent_of_their_mean_size": 2.1}, "CCSD(T) against ωB97M-V": {"on_each_member's_sign": {"agree": 3, "disagree": 0}, "on_each_pair's_order": {"agree": 3, "disagree": 0}, "mean_difference": 0.0833, "mean_absolute_difference_as_percent_of_the_mean_size": 0.7, "mean_absolute_difference_in_changes_between_members_as_percent_of_their_mean_size": 1.2}}}, {"quantity": "the threshold at 0 K of dissociative attachment, with the electron on what remains, in eV", "methods_and_checks": ["A threshold is the least energy that an electron has to bring for the parts at rest, with no barrier or resonance calculated, and a negative one means that the step gives out energy. Single points in PySCF, in a triple-zeta basis with diffuse functions (quadruple zeta for CCSD(T)), on ωB97X-D3(BJ) structures, with a shared spin–orbit shift and, unless the value is vertical, zero-point energy. A member may never have been made. Each ion has the lowest form that any start reached. Other isomers weren't searched for, and may lie lower. Thresholds of attachment aren't checked against measurements."], "members": [{"member": "e⁻ + Ga(NH2) → Ga⁻ + NH2", "note": "One determinant may give only part of the spin–orbit lowering of the free Ga⁻, so thresholds that produce it may be too high.", "ωB97M-V": 3.49, "PBE0-D3(BJ)": 3.24, "r²SCAN-D4": 3.15, "B2GP-PLYP-D3(BJ)": 3.51, "CCSD(T)": 3.44}, {"member": "e⁻ + GaF2(NH2) → GaF2⁻ + NH2", "ωB97M-V": 0.76, "PBE0-D3(BJ)": 0.79, "r²SCAN-D4": 0.72, "B2GP-PLYP-D3(BJ)": 0.88, "CCSD(T)": 0.91}], "agreement": {"margin": 0.05, "all methods": {"on_each_member's_sign": {"agree": 2, "disagree": 0}, "on_each_pair's_order": {"agree": 1, "disagree": 0}}, "PBE0-D3(BJ) against ωB97M-V": {"on_each_member's_sign": {"agree": 2, "disagree": 0}, "on_each_pair's_order": {"agree": 1, "disagree": 0}, "mean_difference": -0.11, "mean_absolute_difference_as_percent_of_the_mean_size": 6.6, "mean_absolute_difference_in_changes_between_members_as_percent_of_their_mean_size": 10.3}, "r²SCAN-D4 against ωB97M-V": {"on_each_member's_sign": {"agree": 2, "disagree": 0}, "on_each_pair's_order": {"agree": 1, "disagree": 0}, "mean_difference": -0.19, "mean_absolute_difference_as_percent_of_the_mean_size": 8.9, "mean_absolute_difference_in_changes_between_members_as_percent_of_their_mean_size": 11.0}, "B2GP-PLYP-D3(BJ) against ωB97M-V": {"on_each_member's_sign": {"agree": 2, "disagree": 0}, "on_each_pair's_order": {"agree": 1, "disagree": 0}, "mean_difference": 0.07, "mean_absolute_difference_as_percent_of_the_mean_size": 3.3, "mean_absolute_difference_in_changes_between_members_as_percent_of_their_mean_size": 3.7}, "CCSD(T) against ωB97M-V": {"on_each_member's_sign": {"agree": 2, "disagree": 0}, "on_each_pair's_order": {"agree": 1, "disagree": 0}, "mean_difference": 0.05, "mean_absolute_difference_as_percent_of_the_mean_size": 4.7, "mean_absolute_difference_in_changes_between_members_as_percent_of_their_mean_size": 7.3}}}]}